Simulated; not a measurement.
{"series": "On CaF₂(111), one Ca atom takes one Cl after another", "what_changes": "their number", "about": "These values are gathered from the members' own records, and the series may have further members that aren't given here. A pair of members is compared in the methods that have both. The methods disagree on it if two put it in opposite orders, each by more than any stated margin, and it's otherwise too close to tell if one is within that margin. Signs are counted likewise. A percentage is null where the mean size is within the margin. Agreement between methods doesn't show that they're right.", "quantities": [{"quantity": "the energy to take up the last ligand from its acid, in eV", "methods_and_checks": ["A model of a step in thermal atomic layer etching. Materials and reagents are varied systematically, so this pair needn't be a known or workable etch. Each value is the energy of its equation's right side less the left, so a large positive one is a very unfavourable step. What isn't in square brackets is a gas. Each gas is the one written molecule, though some would condense or form dimers, as those of Al and Ga do strongly. Plane-wave PAW DFT, with no zero-point terms. Learned potentials proposed the structures, r²SCAN+rVV10 converged them, and any other method is a single point on those. RPBE has no dispersion term, so can put a state that dispersion binds, as it does a large adsorbed molecule, far too high. This sort missed our check against the temperatures at which chlorosilanes and TiCl₄ begin to etch fluoride powders, which tests only an order. Over 17 cases, the energy of an atom's whole removal from one flat face in r²SCAN+rVV10 put 28 of 38 like pairs (74%) in the measured order, where the mark was 75% and chance gives 50%. Those cases rest on seven slabs, and no other ligand or sort of surface was tested. With two or more ligands on the atom, one search alone can miss a far lower form. "], "members": [{"member": "1", "note": "[surface] + HCl → [Ca with 1 Cl] + HF.", "r²SCAN+rVV10": -0.19, "HSE06-D3(BJ)": -0.33, "rev-vdW-DF2": -0.11, "RPBE": 0.01, "ωB97M-V": -0.2}, {"member": "2", "note": "[Ca with 1 Cl] + HCl → [Ca with 2 Cl] + HF.", "r²SCAN+rVV10": -0.1, "HSE06-D3(BJ)": -0.24, "rev-vdW-DF2": -0.03, "RPBE": 0.1, "ωB97M-V": -0.12}], "agreement": {"margin": 0.03, "all methods but RPBE": {"on_each_member's_sign": {"agree": 1, "disagree": 0, "too_close_to_tell": 1}, "on_each_pair's_order": {"agree": 1, "disagree": 0}}, "all methods": {"on_each_member's_sign": {"agree": 0, "disagree": 1, "too_close_to_tell": 1}, "on_each_pair's_order": {"agree": 1, "disagree": 0}}, "HSE06-D3(BJ) against r²SCAN+rVV10": {"on_each_member's_sign": {"agree": 2, "disagree": 0}, "on_each_pair's_order": {"agree": 1, "disagree": 0}, "mean_difference": -0.14, "mean_absolute_difference_as_percent_of_the_mean_size": 96.6, "mean_absolute_difference_in_changes_between_members_as_percent_of_their_mean_size": 0.0}, "rev-vdW-DF2 against r²SCAN+rVV10": {"on_each_member's_sign": {"agree": 1, "disagree": 0, "too_close_to_tell": 1}, "on_each_pair's_order": {"agree": 1, "disagree": 0}, "mean_difference": 0.075, "mean_absolute_difference_as_percent_of_the_mean_size": 51.7, "mean_absolute_difference_in_changes_between_members_as_percent_of_their_mean_size": 11.1}, "ωB97M-V against r²SCAN+rVV10": {"on_each_member's_sign": {"agree": 2, "disagree": 0}, "on_each_pair's_order": {"agree": 1, "disagree": 0}, "mean_difference": -0.015, "mean_absolute_difference_as_percent_of_the_mean_size": 10.3, "mean_absolute_difference_in_changes_between_members_as_percent_of_their_mean_size": 11.1}, "RPBE against r²SCAN+rVV10": {"on_each_member's_sign": {"agree": 0, "disagree": 1, "too_close_to_tell": 1}, "on_each_pair's_order": {"agree": 1, "disagree": 0}, "mean_difference": 0.2, "mean_absolute_difference_as_percent_of_the_mean_size": 137.9, "mean_absolute_difference_in_changes_between_members_as_percent_of_their_mean_size": 0.0}}}, {"quantity": "the energy for the atom to leave with its ligands, in eV", "methods_and_checks": ["A model of a step in thermal atomic layer etching. Materials and reagents are varied systematically, so this pair needn't be a known or workable etch. Each value is the energy of its equation's right side less the left, so a large positive one is a very unfavourable step. What isn't in square brackets is a gas. Each gas is the one written molecule, though some would condense or form dimers, as those of Al and Ga do strongly. Plane-wave PAW DFT, with no zero-point terms. Learned potentials proposed the structures, r²SCAN+rVV10 converged them, and any other method is a single point on those. RPBE has no dispersion term, so can put a state that dispersion binds, as it does a large adsorbed molecule, far too high. This sort missed our check against the temperatures at which chlorosilanes and TiCl₄ begin to etch fluoride powders, which tests only an order. Over 17 cases, the energy of an atom's whole removal from one flat face in r²SCAN+rVV10 put 28 of 38 like pairs (74%) in the measured order, where the mark was 75% and chance gives 50%. Those cases rest on seven slabs, and no other ligand or sort of surface was tested. With two or more ligands on the atom, one search alone can miss a far lower form. "], "members": [{"member": "1", "note": "[Ca with 1 Cl] → [vacancy] + CaFCl.", "r²SCAN+rVV10": 6.48, "HSE06-D3(BJ)": 6.46, "rev-vdW-DF2": 5.86, "RPBE": 4.54, "ωB97M-V": 6.56}, {"member": "2", "note": "[Ca with 2 Cl] → [vacancy] + CaCl₂.", "r²SCAN+rVV10": 6.39, "HSE06-D3(BJ)": 6.43, "rev-vdW-DF2": 5.8, "RPBE": 4.31, "ωB97M-V": 6.44}], "agreement": {"margin": 0.03, "all methods but RPBE": {"on_each_member's_sign": {"agree": 2, "disagree": 0}, "on_each_pair's_order": {"agree": 0, "disagree": 0, "too_close_to_tell": 1}}, "all methods": {"on_each_member's_sign": {"agree": 2, "disagree": 0}, "on_each_pair's_order": {"agree": 0, "disagree": 0, "too_close_to_tell": 1}}, "HSE06-D3(BJ) against r²SCAN+rVV10": {"on_each_member's_sign": {"agree": 2, "disagree": 0}, "on_each_pair's_order": {"agree": 0, "disagree": 0, "too_close_to_tell": 1}, "mean_difference": 0.01, "mean_absolute_difference_as_percent_of_the_mean_size": 0.5, "mean_absolute_difference_in_changes_between_members_as_percent_of_their_mean_size": 66.7}, "rev-vdW-DF2 against r²SCAN+rVV10": {"on_each_member's_sign": {"agree": 2, "disagree": 0}, "on_each_pair's_order": {"agree": 1, "disagree": 0}, "mean_difference": -0.605, "mean_absolute_difference_as_percent_of_the_mean_size": 9.4, "mean_absolute_difference_in_changes_between_members_as_percent_of_their_mean_size": 33.3}, "ωB97M-V against r²SCAN+rVV10": {"on_each_member's_sign": {"agree": 2, "disagree": 0}, "on_each_pair's_order": {"agree": 1, "disagree": 0}, "mean_difference": 0.065, "mean_absolute_difference_as_percent_of_the_mean_size": 1.0, "mean_absolute_difference_in_changes_between_members_as_percent_of_their_mean_size": 33.3}, "RPBE against r²SCAN+rVV10": {"on_each_member's_sign": {"agree": 2, "disagree": 0}, "on_each_pair's_order": {"agree": 1, "disagree": 0}, "mean_difference": -2.01, "mean_absolute_difference_as_percent_of_the_mean_size": 31.2, "mean_absolute_difference_in_changes_between_members_as_percent_of_their_mean_size": 155.6}}}, {"quantity": "the energy of the whole removal from this site, in eV", "methods_and_checks": ["A model of a step in thermal atomic layer etching. Materials and reagents are varied systematically, so this pair needn't be a known or workable etch. Each value is the energy of its equation's right side less the left, so a large positive one is a very unfavourable step. What isn't in square brackets is a gas. Each gas is the one written molecule, though some would condense or form dimers, as those of Al and Ga do strongly. Plane-wave PAW DFT, with no zero-point terms. Learned potentials proposed the structures, r²SCAN+rVV10 converged them, and any other method is a single point on those. RPBE has no dispersion term, so can put a state that dispersion binds, as it does a large adsorbed molecule, far too high. This sort missed our check against the temperatures at which chlorosilanes and TiCl₄ begin to etch fluoride powders, which tests only an order. Over 17 cases, the energy of an atom's whole removal from one flat face in r²SCAN+rVV10 put 28 of 38 like pairs (74%) in the measured order, where the mark was 75% and chance gives 50%. Those cases rest on seven slabs, and no other ligand or sort of surface was tested. With two or more ligands on the atom, one search alone can miss a far lower form. "], "members": [{"member": "1", "note": "[surface] + HCl → [vacancy] + CaFCl + HF.", "r²SCAN+rVV10": 6.29, "HSE06-D3(BJ)": 6.13, "rev-vdW-DF2": 5.75, "RPBE": 4.55, "ωB97M-V": 6.36}, {"member": "2", "note": "[surface] + 2 HCl → [vacancy] + CaCl₂ + 2 HF.", "r²SCAN+rVV10": 6.1, "HSE06-D3(BJ)": 5.86, "rev-vdW-DF2": 5.66, "RPBE": 4.42, "ωB97M-V": 6.12}], "agreement": {"margin": 0.03, "all methods but RPBE": {"on_each_member's_sign": {"agree": 2, "disagree": 0}, "on_each_pair's_order": {"agree": 1, "disagree": 0}}, "all methods": {"on_each_member's_sign": {"agree": 2, "disagree": 0}, "on_each_pair's_order": {"agree": 1, "disagree": 0}}, "HSE06-D3(BJ) against r²SCAN+rVV10": {"on_each_member's_sign": {"agree": 2, "disagree": 0}, "on_each_pair's_order": {"agree": 1, "disagree": 0}, "mean_difference": -0.2, "mean_absolute_difference_as_percent_of_the_mean_size": 3.2, "mean_absolute_difference_in_changes_between_members_as_percent_of_their_mean_size": 42.1}, "rev-vdW-DF2 against r²SCAN+rVV10": {"on_each_member's_sign": {"agree": 2, "disagree": 0}, "on_each_pair's_order": {"agree": 1, "disagree": 0}, "mean_difference": -0.49, "mean_absolute_difference_as_percent_of_the_mean_size": 7.9, "mean_absolute_difference_in_changes_between_members_as_percent_of_their_mean_size": 52.6}, "ωB97M-V against r²SCAN+rVV10": {"on_each_member's_sign": {"agree": 2, "disagree": 0}, "on_each_pair's_order": {"agree": 1, "disagree": 0}, "mean_difference": 0.045, "mean_absolute_difference_as_percent_of_the_mean_size": 0.7, "mean_absolute_difference_in_changes_between_members_as_percent_of_their_mean_size": 26.3}, "RPBE against r²SCAN+rVV10": {"on_each_member's_sign": {"agree": 2, "disagree": 0}, "on_each_pair's_order": {"agree": 1, "disagree": 0}, "mean_difference": -1.71, "mean_absolute_difference_as_percent_of_the_mean_size": 27.6, "mean_absolute_difference_in_changes_between_members_as_percent_of_their_mean_size": 31.6}}}, {"quantity": "the energy of the whole removal from the bulk crystal, in eV", "methods_and_checks": ["A model of a step in thermal atomic layer etching. Materials and reagents are varied systematically, so this pair needn't be a known or workable etch. Each value is the energy of its equation's right side less the left, so a large positive one is a very unfavourable step. What isn't in square brackets is a gas. Each gas is the one written molecule, though some would condense or form dimers, as those of Al and Ga do strongly. Plane-wave PAW DFT, with no zero-point terms. Learned potentials proposed the structures, r²SCAN+rVV10 converged them, and any other method is a single point on those. RPBE has no dispersion term, so can put a state that dispersion binds, as it does a large adsorbed molecule, far too high. This sort missed our check against the temperatures at which chlorosilanes and TiCl₄ begin to etch fluoride powders, which tests only an order. Over 17 cases, the energy of an atom's whole removal from one flat face in r²SCAN+rVV10 put 28 of 38 like pairs (74%) in the measured order, where the mark was 75% and chance gives 50%. Those cases rest on seven slabs, and no other ligand or sort of surface was tested. With two or more ligands on the atom, one search alone can miss a far lower form. "], "members": [{"member": "1", "note": "[Ca's share of the crystal] + HCl → CaFCl + HF.", "r²SCAN+rVV10": 4.35, "HSE06-D3(BJ)": 4.24, "rev-vdW-DF2": 3.96, "RPBE": 2.99, "ωB97M-V": 4.3}, {"member": "2", "note": "[Ca's share of the crystal] + 2 HCl → CaCl₂ + 2 HF.", "r²SCAN+rVV10": 4.17, "HSE06-D3(BJ)": 3.98, "rev-vdW-DF2": 3.87, "RPBE": 2.86, "ωB97M-V": 4.06}], "agreement": {"margin": 0.03, "all methods but RPBE": {"on_each_member's_sign": {"agree": 2, "disagree": 0}, "on_each_pair's_order": {"agree": 1, "disagree": 0}}, "all methods": {"on_each_member's_sign": {"agree": 2, "disagree": 0}, "on_each_pair's_order": {"agree": 1, "disagree": 0}}, "HSE06-D3(BJ) against r²SCAN+rVV10": {"on_each_member's_sign": {"agree": 2, "disagree": 0}, "on_each_pair's_order": {"agree": 1, "disagree": 0}, "mean_difference": -0.15, "mean_absolute_difference_as_percent_of_the_mean_size": 3.5, "mean_absolute_difference_in_changes_between_members_as_percent_of_their_mean_size": 44.4}, "rev-vdW-DF2 against r²SCAN+rVV10": {"on_each_member's_sign": {"agree": 2, "disagree": 0}, "on_each_pair's_order": {"agree": 1, "disagree": 0}, "mean_difference": -0.345, "mean_absolute_difference_as_percent_of_the_mean_size": 8.1, "mean_absolute_difference_in_changes_between_members_as_percent_of_their_mean_size": 50.0}, "ωB97M-V against r²SCAN+rVV10": {"on_each_member's_sign": {"agree": 2, "disagree": 0}, "on_each_pair's_order": {"agree": 1, "disagree": 0}, "mean_difference": -0.08, "mean_absolute_difference_as_percent_of_the_mean_size": 1.9, "mean_absolute_difference_in_changes_between_members_as_percent_of_their_mean_size": 33.3}, "RPBE against r²SCAN+rVV10": {"on_each_member's_sign": {"agree": 2, "disagree": 0}, "on_each_pair's_order": {"agree": 1, "disagree": 0}, "mean_difference": -1.33, "mean_absolute_difference_as_percent_of_the_mean_size": 31.3, "mean_absolute_difference_in_changes_between_members_as_percent_of_their_mean_size": 27.8}}}, {"quantity": "the energy to take up the last ligand from another reagent, in eV", "methods_and_checks": ["A model of a step in thermal atomic layer etching. Materials and reagents are varied systematically, so this pair needn't be a known or workable etch. Each value is the energy of its equation's right side less the left, so a large positive one is a very unfavourable step. What isn't in square brackets is a gas. Each gas is the one written molecule, though some would condense or form dimers, as those of Al and Ga do strongly. Plane-wave PAW DFT, with no zero-point terms. Learned potentials proposed the structures, r²SCAN+rVV10 converged them, and any other method is a single point on those. RPBE has no dispersion term, so can put a state that dispersion binds, as it does a large adsorbed molecule, far too high. This sort missed our check against the temperatures at which chlorosilanes and TiCl₄ begin to etch fluoride powders, which tests only an order. Over 17 cases, the energy of an atom's whole removal from one flat face in r²SCAN+rVV10 put 28 of 38 like pairs (74%) in the measured order, where the mark was 75% and chance gives 50%. Those cases rest on seven slabs, and no other ligand or sort of surface was tested. With two or more ligands on the atom, one search alone can miss a far lower form. "], "members": [{"member": "1", "note": "[surface] + SiCl₄ → [Ca with 1 Cl] + SiFCl₃.", "r²SCAN+rVV10": -0.73, "HSE06-D3(BJ)": -0.76, "rev-vdW-DF2": -0.59, "RPBE": -0.45, "ωB97M-V": -0.72}, {"member": "2", "note": "[Ca with 1 Cl] + SiCl₄ → [Ca with 2 Cl] + SiFCl₃.", "r²SCAN+rVV10": -0.64, "HSE06-D3(BJ)": -0.68, "rev-vdW-DF2": -0.51, "RPBE": -0.37, "ωB97M-V": -0.64}], "agreement": {"margin": 0.03, "all methods but RPBE": {"on_each_member's_sign": {"agree": 2, "disagree": 0}, "on_each_pair's_order": {"agree": 1, "disagree": 0}}, "all methods": {"on_each_member's_sign": {"agree": 2, "disagree": 0}, "on_each_pair's_order": {"agree": 1, "disagree": 0}}, "HSE06-D3(BJ) against r²SCAN+rVV10": {"on_each_member's_sign": {"agree": 2, "disagree": 0}, "on_each_pair's_order": {"agree": 1, "disagree": 0}, "mean_difference": -0.035, "mean_absolute_difference_as_percent_of_the_mean_size": 5.1, "mean_absolute_difference_in_changes_between_members_as_percent_of_their_mean_size": 11.1}, "rev-vdW-DF2 against r²SCAN+rVV10": {"on_each_member's_sign": {"agree": 2, "disagree": 0}, "on_each_pair's_order": {"agree": 1, "disagree": 0}, "mean_difference": 0.135, "mean_absolute_difference_as_percent_of_the_mean_size": 19.7, "mean_absolute_difference_in_changes_between_members_as_percent_of_their_mean_size": 11.1}, "ωB97M-V against r²SCAN+rVV10": {"on_each_member's_sign": {"agree": 2, "disagree": 0}, "on_each_pair's_order": {"agree": 1, "disagree": 0}, "mean_difference": 0.005, "mean_absolute_difference_as_percent_of_the_mean_size": 0.7, "mean_absolute_difference_in_changes_between_members_as_percent_of_their_mean_size": 11.1}, "RPBE against r²SCAN+rVV10": {"on_each_member's_sign": {"agree": 2, "disagree": 0}, "on_each_pair's_order": {"agree": 1, "disagree": 0}, "mean_difference": 0.275, "mean_absolute_difference_as_percent_of_the_mean_size": 40.1, "mean_absolute_difference_in_changes_between_members_as_percent_of_their_mean_size": 11.1}}}, {"quantity": "the energy of the whole removal from this site by that reagent, in eV", "methods_and_checks": ["A model of a step in thermal atomic layer etching. Materials and reagents are varied systematically, so this pair needn't be a known or workable etch. Each value is the energy of its equation's right side less the left, so a large positive one is a very unfavourable step. What isn't in square brackets is a gas. Each gas is the one written molecule, though some would condense or form dimers, as those of Al and Ga do strongly. Plane-wave PAW DFT, with no zero-point terms. Learned potentials proposed the structures, r²SCAN+rVV10 converged them, and any other method is a single point on those. RPBE has no dispersion term, so can put a state that dispersion binds, as it does a large adsorbed molecule, far too high. This sort missed our check against the temperatures at which chlorosilanes and TiCl₄ begin to etch fluoride powders, which tests only an order. Over 17 cases, the energy of an atom's whole removal from one flat face in r²SCAN+rVV10 put 28 of 38 like pairs (74%) in the measured order, where the mark was 75% and chance gives 50%. Those cases rest on seven slabs, and no other ligand or sort of surface was tested. With two or more ligands on the atom, one search alone can miss a far lower form. "], "members": [{"member": "1", "note": "[surface] + SiCl₄ → [vacancy] + CaFCl + SiFCl₃.", "r²SCAN+rVV10": 5.75, "HSE06-D3(BJ)": 5.69, "rev-vdW-DF2": 5.27, "RPBE": 4.09, "ωB97M-V": 5.84}, {"member": "2", "note": "[surface] + 2 SiCl₄ → [vacancy] + CaCl₂ + 2 SiFCl₃.", "r²SCAN+rVV10": 5.01, "HSE06-D3(BJ)": 5.0, "rev-vdW-DF2": 4.7, "RPBE": 3.49, "ωB97M-V": 5.08}], "agreement": {"margin": 0.03, "all methods but RPBE": {"on_each_member's_sign": {"agree": 2, "disagree": 0}, "on_each_pair's_order": {"agree": 1, "disagree": 0}}, "all methods": {"on_each_member's_sign": {"agree": 2, "disagree": 0}, "on_each_pair's_order": {"agree": 1, "disagree": 0}}, "HSE06-D3(BJ) against r²SCAN+rVV10": {"on_each_member's_sign": {"agree": 2, "disagree": 0}, "on_each_pair's_order": {"agree": 1, "disagree": 0}, "mean_difference": -0.035, "mean_absolute_difference_as_percent_of_the_mean_size": 0.7, "mean_absolute_difference_in_changes_between_members_as_percent_of_their_mean_size": 6.8}, "rev-vdW-DF2 against r²SCAN+rVV10": {"on_each_member's_sign": {"agree": 2, "disagree": 0}, "on_each_pair's_order": {"agree": 1, "disagree": 0}, "mean_difference": -0.395, "mean_absolute_difference_as_percent_of_the_mean_size": 7.3, "mean_absolute_difference_in_changes_between_members_as_percent_of_their_mean_size": 23.0}, "ωB97M-V against r²SCAN+rVV10": {"on_each_member's_sign": {"agree": 2, "disagree": 0}, "on_each_pair's_order": {"agree": 1, "disagree": 0}, "mean_difference": 0.08, "mean_absolute_difference_as_percent_of_the_mean_size": 1.5, "mean_absolute_difference_in_changes_between_members_as_percent_of_their_mean_size": 2.7}, "RPBE against r²SCAN+rVV10": {"on_each_member's_sign": {"agree": 2, "disagree": 0}, "on_each_pair's_order": {"agree": 1, "disagree": 0}, "mean_difference": -1.59, "mean_absolute_difference_as_percent_of_the_mean_size": 29.6, "mean_absolute_difference_in_changes_between_members_as_percent_of_their_mean_size": 18.9}}}]}